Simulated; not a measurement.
{"formula": "MgSn2", "space_group": "R-3m", "property": "relaxed structure and formation energy", "method": {"name": "r²SCAN", "program": "dft", "known_error": "On alloys and other crystals with few anions or none in our tests, it missed measured formation enthalpies by 0.05 eV per atom and volumes by 1.5% on average. Its competing phases and elements may have used any of our builds. Put on one zero, their energies agreed within 0.13 meV per atom in nine of ten, but about one magnetic run in fifty ended in another state."}, "notes": ["The values with spin–orbit coupling rest on a further run, with no atom moved. All the others leave it out.", "The hull is built from a list of measured and predicted phases of these elements, in the same method. Most of those were relaxed by a learned potential and then loosely by DFT, which in a few left the potential's cell as it was.", "The states at the Fermi level are averaged over about 0.1 eV.", "The formation energy is relative to hcp Mg and grey Sn.", "r²SCAN puts grey tin, the reference for Sn, about 0.1 eV per atom too far below white tin, the metal (against the real difference in Mehl et al., arXiv:2010.07168). So a metal's formation energy can be about 0.1 eV too high for each Sn atom, as our fit to measured intermetallics also finds, with a wide scatter. That changes its energy above the hull only where elemental Sn is a competing phase."], "caution": "Some of these results are doubtful; see the notes after them.", "values": {"formation_energy_eV_per_atom": -0.036, "energy_above_hull_meV_per_atom": 94, "cohesive_energy_eV_per_atom": 2.78, "band_gap_eV": 0.0, "states_at_fermi_level_per_eV_per_atom": 0.3, "unenhanced_sommerfeld_coefficient_mJ_per_K2_per_mol_of_atoms": 0.71, "density_g_per_cm3": 5.24, "volume_Å3_per_atom": 27.64, "magnetic_order": "none", "formation_energy_with_spin_orbit_eV_per_atom": -0.036, "band_gap_with_spin_orbit_eV": 0.0, "states_at_fermi_level_with_spin_orbit_per_eV_per_atom": 0.3, "dimensions_of_bonding": 3, "is_polar": false, "nearest_neighbours_Å": {"Sn–Sn": 3.01, "Mg–Sn": 3.06}, "neighbours": {"Mg": "8 Sn (6 at 3.06 and 2 at 3.08 Å)", "Sn": "3 Sn at 3.01 Å and 4 Mg (3 at 3.06 and 1 at 3.08 Å)"}, "lowest_mixture_of_other_formulas": [{"formula": "Mg2Sn", "space_group": "Fm-3m", "share_of_atoms": 0.5, "formation_energy_eV_per_atom": -0.26, "structure_is_from": "the Materials Project"}, {"formula": "Sn", "share_of_atoms": 0.5}], "energy_above_that_mixture_meV_per_atom": 94}, "structure": {"cell": {"a": 4.524, "c": 14.033}, "sites": [["Mg", "3a", 0, 0, 0], ["Sn", "6c", 0, 0, 0.2197]], "relaxed_in": "r²SCAN", "before_relaxation": {"source": "a guess, made by putting other elements into a known structure and scaling its cell", "space_group": "R-3m", "cell": {"a": 4.151, "c": 16.44}, "sites": [["Mg", "3a", 0, 0, 0], ["Sn", "6c", 0, 0, 0.2015]]}}, "notes_on_the_results": {"notes": ["DFT reaches this structure both by itself and after a learned potential has taken the relaxation's first steps. No distortion of lower symmetry was looked for, except any that an order of spins or orbitals brings, so the crystal may be unstable against one.", "The crystal's relaxation moved far from the starting structure.", "Another structure of this formula, one from the Materials Project in space group Cmmm, lies 37 meV per atom above the crystal.", "No moments survive from a start with parallel spins.", "Its electrons could fill whole bands, but these overlap the next by at least 1.21 eV."]}, "run_times": {"relaxation_and_ground_state": ["The learned potential PET-MAD, first guess at the structure, which DFT may not use (3 atoms): 11 s on 4 vCPUs (Intel Xeon).", "r²SCAN single point, 4 runs (3 atoms): from 4 s (100 k-points, spin-polarised) to 7 s (432 k-points, spin-polarised, light settings) on 4 vCPUs (AMD EPYC), summing to 20 s.", "r²SCAN relaxation, 3 runs (3 atoms): from 5 s (196 k-points, 2 steps) to 7 s (196 k-points, 7 steps) on 4 vCPUs (AMD EPYC), summing to 19 s.", "r²SCAN relaxation (3 atoms, 2,700 k-points, 5 steps): 5 s on 16 vCPUs (AMD EPYC).", "r²SCAN single point with band energies (3 atoms, 675 k-points, bands at 292 k-points): 7 s on 4 vCPUs (AMD EPYC).", "r²SCAN single point with density of states (3 atoms, 2,000 k-points): 8 s on 4 vCPUs (AMD EPYC).", "r²SCAN+SOC single point with density of states (3 atoms, 2,000 k-points): 14 s on 16 vCPUs (AMD EPYC).", "Together these used 9.4 vCPU-minutes."]}}